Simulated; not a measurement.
{"material": "In(101) on BaWO₄(001) (scheelite structure)", "family": "metal films on oxides and halides", "design": {"metal": "In(101)", "substrate": "BaWO4(001)"}, "interface": "In(101) on BaWO₄(001) (scheelite structure)", "metal_structure": "body-centred tetragonal", "model": "A clean film on a clean face, at 0 K. It is strained to a common cell with at least six of its atoms to a layer, and never to a smaller one or a multiple of that, even where the two lattices match, so it usually meets the face at many different sites. The work of adhesion is the work to part them, or twice the metal's surface energy if that is less. The contact angle follows from it by the Young–Dupré equation.", "method": "r²SCAN+rVV10 with PAW at 450 eV, in the DFT code. The learned potential PET-MAD searched for the face's reconstruction and the film's placing, and DFT relaxed the lowest that it found, with the ceramic's lower half held and the film's outer layers rigid. There is no dipole correction. Each material's crystal and surface energy, and an insulator's band edges, were calculated once beforehand, and aren't among this design's timed runs.", "check_against_measurements": {"summary": "The work of adhesion was compared with published wetting, mostly read at second hand (Harding 1970, Ogino 1973, Li 1992, Gladkikh 2015, and others). Nearly all is of liquid drops, whose works were divided by 0.78, the median ratio of the liquids' measured tensions to the calculated surface energies. On 46 pairs, changes were 0.73 J/m² off, against 0.84 for predicting none, but changes of substrate alone were no better than predicting none, and Fe, Co and Ni on silica came out about 1 J/m² too low. So the least change is supported only for a change of metal. A single contact angle, fitted to all pairs, does better, at 0.60. Pairs that reacted in the laboratory were left out, though some are allowed here, such as Ti on MgO. The angle was not scored, and the height and the barrier are unchecked. Three pairs that were found later, on Y₂O₃ and BaTiO₃, were missed by 0.4 to 0.6 J/m², and leave those figures nearly as they are. Only 16 of the listed crystals were compared, so the rest are unchecked, as are films of Sb, Bi and compounds.", "properties": {"work of adhesion": {"bar": "missed, with an error in a change of 0.73 J/m² where at most 0.45 was allowed, and 73% of signs right where 80% were needed", "least_change_taken_as_resolved": "0.8 J/m²"}}, "failed": {"a work of adhesion's change between two substrates": "an error in a change of 0.68 J/m², against a bar of 0.45 and 0.60 for predicting no change"}}, "warnings": ["There is no Hubbard U, and no spin unless the metal is a magnet, so electrons that pass to the oxide's cations are poorly described."], "work_of_adhesion_J_per_m2": 0.37, "work_to_part_J_per_m2": 0.37, "work_to_part_before_sides_relax_J_per_m2": 0.38, "work_to_part_by_PET_MAD_J_per_m2": 0.19, "contact_angle_degrees": 107, "metal_surface_energy_J_per_m2": 0.52, "ceramic_surface_energy_mean_of_both_faces_J_per_m2": 0.58, "first_layer_above_highest_ceramic_atom_angstrom": 2.74, "first_layer_to_nearest_ceramic_atom": {"In–O": {"least_angstrom": 2.64, "mean_angstrom": 3.21}, "In–Ba": {"least_angstrom": 3.92, "mean_angstrom": 4.23}, "In–W": {"least_angstrom": 3.99, "mean_angstrom": 4.38}}, "in_the_top_angstrom_of_a_cell_of_the_bare_face": "2 O and 1 Ba", "area_angstrom2": 94.6, "film_principal_strains": [0.0211, -0.0249], "angle_as_laid_between_film_shortest_in_plane_bond_and_face_shortest_repeat_degrees": 31.0, "k_mesh": [5, 2, 1], "electron_barrier_with_HSE06_edges_eV": 1.86, "ceramic_HSE06_gap_on_its_mesh_eV": 6.33, "barrier_range_over_the_middle_atoms_eV": 0.22, "barrier_definition": "The bulk's HSE06 conduction edge, lined up on the electrostatic potential at the slab's middle atoms, less the slab's r²SCAN+rVV10 Fermi level. The range is the span of those atoms' line-ups. That span is between single sites of a thin, relaxed slab, and isn't the mean's error. In 173 test designs the innermost atoms alone moved the mean by at most about 0.25 eV.", "bulk_HSE06_and_r2SCAN_edges_seconds_on_16_CPUs": 168, "crystals": ["BaWO₄ is indexed in I41/a, with a = 5.615 Å, c = 12.570 Å, as DFT relaxed it. It started from the Materials Project's entry mp-19048, which PET-MAD relaxed first."], "structure_relaxed_by_PET_MAD": {"cell_angstrom": [[5.615, 0.0, 0.0], [0.0, 16.844, 0.0], [0.0, 0.0, 33.287]], "elements": ["O", "O", "O", "O", "O", "O", "Ba", "Ba", "Ba", "W", "W", "W", "O", "O", "O", "O", "O", "O", "O", "O", "O", "O", "O", "O", "Ba", "Ba", "Ba", "W", "W", "W", "O", "O", "O", "O", "O", "O", "O", "O", "O", "O", "O", "O", "Ba", "Ba", "Ba", "W", "W", "W", "O", "O", "O", "O", "O", "O", "O", "O", "O", "O", "O", "O", "Ba", "Ba", "Ba", "W", "W", "W", "O", "O", "O", "O", "O", "O", "In", "In", "In", "In", "In", "In", "In", "In", "In", "In", "In", "In", "In", "In", "In", "In", "In", "In", "In", "In", "In", "In", "In", "In", "In", "In", "In", "In", "In", "In", "In", "In", "In", "In", "In", "In", "In", "In", "In", "In"], "positions_angstrom": [[4.816, 1.609, 5.5], [4.816, 7.224, 5.5], [4.816, 12.839, 5.5], [0.796, 4.017, 5.501], [0.796, 9.631, 5.501], [0.796, 15.246, 5.501], [2.811, -0.0, 6.404], [2.811, 5.615, 6.404], [2.811, 11.229, 6.404], [0.002, 2.81, 6.517], [0.002, 8.425, 6.517], [0.002, 14.04, 6.517], [4.321, 3.636, 7.463], [4.321, 9.251, 7.463], [4.321, 14.866, 7.463], [1.304, 1.982, 7.453], [1.304, 7.596, 7.453], [1.304, 13.211, 7.453], [4.326, 0.741, 8.534], [4.326, 6.356, 8.534], [4.326, 11.971, 8.534], [1.295, 4.875, 8.536], [1.295, 10.49, 8.536], [1.295, 16.105, 8.536], [2.808, 2.806, 9.549], [2.808, 8.421, 9.549], [2.808, 14.036, 9.549], [0.001, 16.844, 9.524], [0.001, 5.614, 9.524], [0.001, 11.229, 9.524], [0.719, 1.291, 10.527], [0.719, 6.906, 10.527], [0.719, 12.521, 10.527], [4.896, 4.324, 10.527], [4.896, 9.938, 10.527], [4.896, 15.553, 10.527], [2.104, 4.323, 11.813], [2.091, 9.951, 11.788], [2.09, 15.57, 11.797], [3.512, 1.29, 11.813], [3.517, 6.891, 11.806], [3.516, 12.51, 11.792], [-0.001, 2.806, 12.678], [0.003, 8.415, 12.658], [-0.008, 14.04, 12.657], [2.8, 16.846, 12.807], [2.81, 5.609, 12.812], [2.804, 11.229, 12.791], [1.508, 0.749, 13.806], [1.517, 6.367, 13.794], [1.516, 11.981, 13.787], [4.105, 4.87, 13.813], [4.092, 10.472, 13.783], [4.09, 16.085, 13.792], [1.517, 3.618, 14.893], [1.494, 9.203, 14.87], [1.468, 14.795, 14.866], [4.105, 1.997, 14.891], [4.15, 7.674, 14.886], [4.11, 13.24, 14.869], [-0.009, -0.041, 15.903], [0.002, 5.639, 15.902], [-0.007, 11.221, 15.852], [2.802, 2.792, 15.822], [2.813, 8.433, 15.802], [2.789, 14.02, 15.794], [3.597, 3.981, 16.897], [3.543, 9.682, 16.866], [3.527, 15.261, 16.802], [2.002, 1.584, 16.846], [2.082, 7.18, 16.802], [2.032, 12.784, 16.854], [1.274, 2.035, 19.506], [3.986, 3.704, 19.384], [1.119, 5.398, 19.827], [3.904, 6.94, 19.74], [0.982, 8.945, 19.83], [3.792, 10.107, 19.285], [1.705, 12.438, 19.276], [4.496, 13.552, 19.77], [1.383, 15.618, 19.753], [4.143, 0.37, 19.779], [4.884, 2.063, 22.411], [2.056, 3.714, 22.394], [4.809, 5.351, 22.446], [2.024, 7.134, 22.428], [4.818, 8.755, 22.44], [2.136, 10.551, 22.389], [4.963, 12.028, 22.389], [2.13, 13.851, 22.396], [4.911, 15.479, 22.401], [2.081, 0.415, 22.438], [5.756, 0.644, 25.088], [2.949, 2.329, 25.088], [5.756, 4.013, 25.088], [2.949, 5.698, 25.088], [5.756, 7.382, 25.088], [2.949, 9.067, 25.088], [5.756, 10.751, 25.088], [2.949, 12.436, 25.088], [5.756, 14.12, 25.088], [2.949, 15.804, 25.088], [0.986, 2.493, 27.787], [3.794, 4.177, 27.787], [0.986, 5.862, 27.787], [3.794, 7.546, 27.787], [0.986, 9.23, 27.787], [3.794, 10.915, 27.787], [0.986, 12.599, 27.787], [3.794, 14.284, 27.787], [0.986, 15.968, 27.787], [3.794, 0.808, 27.787]]}, "structure_relaxed_by_DFT": {"cell_angstrom": [[5.615, 0.0, 0.0], [0.0, 16.844, 0.0], [0.0, 0.0, 33.287]], "elements": ["O", "O", "O", "O", "O", "O", "Ba", "Ba", "Ba", "W", "W", "W", "O", "O", "O", "O", "O", "O", "O", "O", "O", "O", "O", "O", "Ba", "Ba", "Ba", "W", "W", "W", "O", "O", "O", "O", "O", "O", "O", "O", "O", "O", "O", "O", "Ba", "Ba", "Ba", "W", "W", "W", "O", "O", "O", "O", "O", "O", "O", "O", "O", "O", "O", "O", "Ba", "Ba", "Ba", "W", "W", "W", "O", "O", "O", "O", "O", "O", "In", "In", "In", "In", "In", "In", "In", "In", "In", "In", "In", "In", "In", "In", "In", "In", "In", "In", "In", "In", "In", "In", "In", "In", "In", "In", "In", "In", "In", "In", "In", "In", "In", "In", "In", "In", "In", "In", "In", "In"], "positions_angstrom": [[4.816, 1.609, 5.5], [4.816, 7.224, 5.5], [4.816, 12.839, 5.5], [0.796, 4.017, 5.501], [0.796, 9.631, 5.501], [0.796, 15.246, 5.501], [2.811, -0.0, 6.404], [2.811, 5.615, 6.404], [2.811, 11.229, 6.404], [0.002, 2.81, 6.517], [0.002, 8.425, 6.517], [0.002, 14.04, 6.517], [4.321, 3.636, 7.463], [4.321, 9.251, 7.463], [4.321, 14.866, 7.463], [1.304, 1.982, 7.453], [1.304, 7.596, 7.453], [1.304, 13.211, 7.453], [4.326, 0.741, 8.534], [4.326, 6.356, 8.534], [4.326, 11.971, 8.534], [1.295, 4.875, 8.536], [1.295, 10.49, 8.536], [1.295, 16.105, 8.536], [2.808, 2.806, 9.549], [2.808, 8.421, 9.549], [2.808, 14.036, 9.549], [0.001, 16.844, 9.524], [0.001, 5.614, 9.524], [0.001, 11.229, 9.524], [0.719, 1.291, 10.527], [0.719, 6.906, 10.527], [0.719, 12.521, 10.527], [4.896, 4.324, 10.527], [4.896, 9.938, 10.527], [4.896, 15.553, 10.527], [2.095, 4.338, 11.736], [2.084, 9.969, 11.71], [2.087, 15.582, 11.724], [3.524, 1.271, 11.731], [3.526, 6.874, 11.728], [3.529, 12.49, 11.711], [0.0, 2.809, 12.679], [0.002, 8.422, 12.662], [-0.006, 14.038, 12.666], [2.803, 16.848, 12.753], [2.809, 5.61, 12.758], [2.805, 11.23, 12.74], [1.511, 0.762, 13.736], [1.52, 6.377, 13.732], [1.511, 11.995, 13.715], [4.101, 4.863, 13.75], [4.09, 10.455, 13.717], [4.09, 16.084, 13.734], [1.519, 3.657, 14.765], [1.511, 9.256, 14.717], [1.491, 14.855, 14.757], [4.101, 1.977, 14.757], [4.137, 7.632, 14.771], [4.082, 13.177, 14.708], [-0.01, -0.027, 15.889], [0.004, 5.654, 15.89], [-0.002, 11.22, 15.847], [2.807, 2.807, 15.689], [2.812, 8.458, 15.672], [2.794, 14.001, 15.662], [3.603, 3.981, 16.764], [3.546, 9.687, 16.714], [3.606, 15.174, 16.705], [2.011, 1.609, 16.711], [2.037, 7.251, 16.699], [2.023, 12.796, 16.7], [1.144, 2.174, 19.497], [3.907, 3.865, 19.381], [1.138, 5.519, 19.639], [3.919, 7.192, 19.525], [1.071, 8.899, 19.493], [3.878, 10.533, 19.432], [1.198, 12.324, 19.49], [4.011, 14.037, 19.512], [1.237, 15.644, 19.544], [3.972, 0.509, 19.562], [4.848, 2.181, 22.203], [2.056, 3.833, 22.229], [4.826, 5.52, 22.219], [2.054, 7.25, 22.21], [4.848, 8.921, 22.191], [2.038, 10.596, 22.192], [4.844, 12.258, 22.177], [2.059, 13.947, 22.214], [4.868, 15.644, 22.21], [2.049, 0.49, 22.211], [5.839, 0.496, 24.86], [3.032, 2.18, 24.86], [5.839, 3.865, 24.86], [3.032, 5.549, 24.86], [5.839, 7.234, 24.86], [3.032, 8.918, 24.86], [5.839, 10.602, 24.86], [3.032, 12.287, 24.86], [5.839, 13.971, 24.86], [3.032, 15.656, 24.86], [1.07, 2.344, 27.56], [3.877, 4.028, 27.56], [1.07, 5.713, 27.56], [3.877, 7.397, 27.56], [1.07, 9.082, 27.56], [3.877, 10.766, 27.56], [1.07, 12.45, 27.56], [3.877, 14.135, 27.56], [1.07, 15.819, 27.56], [3.877, 0.659, 27.56]]}, "run_times": ["search of a film's placings with PET-MAD (112 atoms): 88 s on 16 vCPUs (AMD EPYC).", "r²SCAN+rVV10 relaxation of a slab, 5 runs (40 to 112 atoms): 52 to 603 s each on 16 vCPUs (AMD EPYC, Intel Xeon).", "r²SCAN+rVV10 levels of a slab (112 atoms): 90 s on 16 vCPUs (AMD EPYC)."]}